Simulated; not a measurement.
{"formula": "Y2S3", "space_group": "Pnma", "property": "phonon spectrum", "method": {"name": "harmonic phonons by finite displacements in r²SCAN", "program": "The DFT code for the forces and phonopy 4.13 for the interpolation, with our own scripts for the force constants and sums", "known_error": "In our tests of r²SCAN on insulators without moments, the highest optical frequency at Γ, without any longitudinal shift, was typically 1.3% from the measured one (91 crystals) and the entropy at 298 K 1.2% (62), with nine in ten within about 6 and 4%, but one soft polar mode was 30% too low."}, "notes": ["The force constants are from frozen waves at 8 distinct wavevectors, on a superlattice that is at least 7 Å across.", "The LO–TO splitting is from Born charges and ε∞ found by perturbation theory with r²SCAN.", "On a superlattice under 10 Å across the displacements may be off by 5% or more, since it has few of the long waves on which they rest.", "The sums over the modes are given whether or not the crystal survives to each temperature, and leave out anharmonicity and thermal expansion.", "An instability between the calculated wavevectors could be missed, as could a weak one to a uniform strain.", "The Debye temperature is that of a Debye spectrum with the same mean frequency, and can lie far from the usual one, which rests on the sound waves.", "The dispersion's lines are in the reciprocal axes of the conventional cell, and run from Γ up to the wave that doubles the primitive cell. A point with * is interpolated, which is least sure for the lowest branches, and can make a real mode imaginary. At ζ = 0 the longitudinal modes have their shift for that direction. On a superlattice under 10 Å across, a low mode with * can be off by half or more, as one was in our test of HfVGe.", "Wavevectors q are in the reciprocal axes of the conventional cell.", "The remaining notes are on the crystal's structure and ground state.", "A real form can lie above another if it is made at high pressure or temperature. DFT can also misrank two forms, as r²SCAN puts rutile above anatase, and hcp Co above bcc."], "caution": "The crystal's structure or ground state is in some doubt; see the notes after the results.", "structure": {"cell": {"a": 10.638, "b": 3.872, "c": 10.512}, "sites": [["Y", "4c", 0.0099, 0.25, 0.1869], ["Y", "4c", 0.1916, 0.25, 0.5046], ["S", "4c", 0.1188, 0.25, 0.9445], ["S", "4c", 0.273, 0.25, 0.1949], ["S", "4c", 0.4535, 0.25, 0.8729]], "relaxed_in": "r²SCAN", "starting_structure": "a calculated one from the Materials Project"}, "values": {"has_imaginary_modes": false, "highest_frequency_cm-1": 343, "optical_frequencies_at_gamma_cm-1": [61, 78, 79, 94, 96, 97, 98, 101, 103, 106, 106, 118, 120, 135, 151, 154, 155, 161, 168, 173, 176, 178, 178, 186, 188, 191, 193, 197, 210, 216, 220, 223, 227, 231, 233, 235, 236, 238, 239, 246, 247, 248, 252, 253, 255, 258, 269, 278, 282, 287, 299, 305, 314, 324, 330, 337, 342], "frequencies_at_zone_boundary_cm-1": {"q = (1/2, 0, 0)": [47, 47, 47, 47, 80, 80, 92, 92, 97, 97, 98, 98, 104, 104, 112, 112, 137, 137, 159, 159, 163, 163, 175, 175, 182, 182, 188, 188, 197, 197, 205, 205, 214, 214, 225, 225, 229, 229, 236, 236, 247, 247, 250, 250, 257, 257, 257, 257, 269, 269, 282, 282, 301, 301, 321, 321, 330, 330, 342, 342], "q = (0, 0, 1/2)": [54, 54, 54, 54, 74, 74, 81, 81, 92, 92, 101, 101, 103, 103, 115, 115, 140, 140, 148, 148, 170, 170, 179, 179, 183, 183, 190, 190, 195, 195, 206, 206, 227, 227, 228, 228, 229, 229, 236, 236, 240, 240, 248, 248, 249, 249, 257, 257, 276, 276, 278, 278, 296, 296, 321, 321, 334, 334, 337, 337], "q = (1/2, 0, 1/2)": [55, 55, 59, 59, 70, 70, 71, 71, 106, 106, 111, 111, 113, 113, 116, 116, 131, 131, 135, 135, 174, 174, 179, 179, 179, 179, 183, 183, 199, 199, 207, 207, 219, 219, 222, 222, 232, 232, 233, 233, 248, 248, 252, 252, 253, 253, 257, 257, 271, 271, 275, 275, 305, 305, 313, 313, 336, 336, 342, 342], "q = (0, 1/2, 0)": [91, 91, 94, 94, 105, 105, 113, 113, 123, 123, 125, 125, 133, 133, 140, 140, 155, 155, 174, 174, 188, 188, 191, 191, 192, 192, 202, 202, 205, 205, 209, 209, 219, 219, 223, 223, 227, 227, 228, 228, 240, 240, 252, 252, 257, 257, 263, 263, 274, 274, 291, 291, 294, 294, 297, 297, 320, 320, 323, 323], "q = (0, 1/2, 1/2)": [91, 91, 96, 96, 103, 103, 116, 116, 121, 121, 129, 129, 132, 132, 136, 136, 158, 158, 175, 175, 182, 182, 187, 187, 194, 194, 200, 200, 204, 204, 208, 208, 216, 216, 227, 227, 230, 230, 232, 232, 244, 244, 253, 253, 255, 255, 256, 256, 278, 278, 291, 291, 294, 294, 297, 297, 320, 320, 322, 322], "q = (1/2, 1/2, 0)": [92, 92, 92, 92, 116, 116, 116, 116, 124, 124, 124, 124, 131, 131, 131, 131, 164, 164, 164, 164, 191, 191, 191, 191, 197, 197, 197, 197, 208, 208, 208, 208, 218, 218, 218, 218, 228, 228, 228, 228, 245, 245, 245, 245, 261, 261, 261, 261, 281, 281, 281, 281, 298, 298, 298, 298, 321, 321, 321, 321], "q = (1/2, 1/2, 1/2)": [93, 93, 93, 93, 114, 114, 114, 114, 126, 126, 126, 126, 131, 131, 131, 131, 163, 163, 163, 163, 186, 186, 186, 186, 197, 197, 197, 197, 212, 212, 212, 212, 219, 219, 219, 219, 226, 226, 226, 226, 244, 244, 244, 244, 265, 265, 265, 265, 281, 281, 281, 281, 297, 297, 297, 297, 321, 321, 321, 321]}, "dispersion_cm-1": {"(ζ, 0, 0)": {"ζ = 0": [0, 0, 0, 61, 78, 80, 95, 96, 97, 98, 101, 103, 106, 106, 118, 120, 135, 151, 154, 155, 161, 168, 173, 176, 178, 178, 186, 188, 192, 193, 197, 210, 220, 223, 227, 231, 232, 233, 235, 238, 239, 246, 247, 248, 252, 253, 255, 258, 269, 277, 281, 287, 296, 305, 314, 320, 330, 337, 339, 342], "ζ = 1/4*": [24, 25, 47, 66, 67, 67, 95, 96, 96, 98, 104, 105, 106, 107, 115, 117, 129, 148, 154, 155, 163, 171, 173, 175, 177, 182, 186, 188, 191, 197, 202, 206, 217, 224, 225, 226, 229, 231, 237, 238, 244, 247, 248, 249, 252, 256, 258, 259, 265, 278, 279, 283, 301, 303, 318, 319, 331, 334, 340, 343], "ζ = 1/2": [47, 47, 47, 47, 80, 80, 92, 92, 97, 97, 98, 98, 104, 104, 112, 112, 137, 137, 159, 159, 163, 163, 175, 175, 182, 182, 188, 188, 197, 197, 205, 205, 214, 214, 225, 225, 229, 229, 236, 236, 247, 247, 250, 250, 257, 257, 257, 257, 269, 269, 282, 282, 301, 301, 321, 321, 330, 330, 342, 342]}, "(0, ζ, 0)": {"ζ = 0": [0, 0, 0, 61, 78, 79, 95, 96, 97, 98, 101, 103, 106, 106, 118, 120, 135, 151, 154, 155, 161, 168, 173, 176, 178, 178, 188, 191, 193, 197, 200, 210, 216, 220, 224, 227, 231, 233, 235, 236, 238, 246, 247, 248, 252, 253, 255, 258, 269, 277, 282, 287, 299, 305, 314, 324, 330, 337, 339, 342], "ζ = 1/4*": [68, 69, 69, 82, 99, 101, 107, 118, 120, 120, 121, 123, 133, 133, 136, 138, 149, 153, 158, 164, 166, 167, 170, 177, 183, 184, 186, 195, 199, 202, 202, 211, 214, 221, 221, 225, 227, 228, 229, 230, 237, 246, 249, 250, 263, 265, 270, 273, 274, 275, 281, 287, 291, 293, 298, 313, 318, 320, 332, 333], "ζ = 1/2": [91, 91, 94, 94, 105, 105, 113, 113, 123, 123, 125, 125, 133, 133, 140, 140, 155, 155, 174, 174, 188, 188, 191, 191, 192, 192, 202, 202, 205, 205, 209, 209, 219, 219, 223, 223, 227, 227, 228, 228, 240, 240, 252, 252, 257, 257, 263, 263, 274, 274, 291, 291, 294, 294, 297, 297, 320, 320, 323, 323]}, "(0, 0, ζ)": {"ζ = 0": [0, 0, 0, 61, 78, 79, 95, 96, 97, 98, 101, 103, 106, 106, 118, 120, 135, 151, 154, 160, 161, 169, 173, 176, 178, 178, 186, 188, 191, 197, 201, 216, 220, 223, 227, 230, 231, 233, 236, 238, 239, 246, 247, 248, 249, 253, 255, 258, 269, 277, 282, 286, 287, 299, 314, 324, 330, 335, 337, 342], "ζ = 1/4*": [27, 28, 40, 67, 77, 81, 82, 83, 93, 98, 102, 102, 106, 110, 118, 119, 129, 148, 151, 156, 164, 170, 174, 177, 180, 184, 187, 189, 195, 198, 202, 214, 220, 225, 228, 229, 230, 231, 234, 237, 238, 245, 247, 248, 251, 253, 256, 258, 270, 276, 281, 281, 292, 299, 315, 327, 328, 336, 337, 341], "ζ = 1/2": [54, 54, 54, 54, 74, 74, 81, 81, 92, 92, 101, 101, 103, 103, 115, 115, 140, 140, 148, 148, 170, 170, 179, 179, 183, 183, 190, 190, 195, 195, 206, 206, 227, 227, 228, 228, 229, 229, 236, 236, 240, 240, 248, 248, 249, 249, 257, 257, 276, 276, 278, 278, 296, 296, 321, 321, 334, 334, 337, 337]}}, "density_of_states": {"bin_width_cm-1": 20, "percent_of_modes": [0, 0, 1, 3, 6, 8, 8, 6, 6, 10, 9, 10, 9, 8, 6, 4, 6, 0]}, "mean_frequency_cm-1": 200, "mean_frequency_by_element_cm-1": {"Y": 147, "S": 236}, "debye_temperature_of_the_mean_frequency_K": 385, "widest_gap_cm-1": 0, "zero_point_energy_meV_per_atom": 37.3, "vibrational_free_energy_meV_per_atom": {"50 K": 37, "100 K": 34, "200 K": 20, "298 K": -6, "600 K": -125, "1000 K": -342}, "vibrational_entropy_J_per_K_mol_atoms": {"50 K": 2.0, "100 K": 8.1, "200 K": 20.2, "298 K": 28.9, "600 K": 45.6, "1000 K": 58.1}, "isochoric_heat_capacity_J_per_K_mol_atoms": {"50 K": 4.8, "100 K": 13.3, "200 K": 20.7, "298 K": 22.9, "600 K": 24.4, "1000 K": 24.7}, "isochoric_specific_heat_at_298_K_J_per_g_K": 0.418, "mean_on_site_force_constant_N_per_m": {"Y": 130, "S": 113}, "rms_displacement_along_one_axis_at_298_K_Å": {"Y": 0.08, "S": 0.083}, "rms_displacement_along_one_axis_at_0_K_Å": {"Y": 0.039, "S": 0.05}, "rms_displacement_by_axis_at_298_K_Å": {"Y": {"a": 0.079, "b": 0.073, "c": 0.089}, "S": {"a": 0.081, "b": 0.082, "c": 0.085}}}, "ground_state": {"method": "r²SCAN", "program": "dft", "energy_above_hull_meV_per_atom": 17, "magnetic_order": "none"}, "notes_on_the_results": {"notes": ["The optical frequencies at Γ are without the shift of the longitudinal modes, which takes none above the highest.", "The zone's boundary is listed only where a wave doubles the cell. The softest mode there has 70% of its kinetic energy on Y and 30% on S, and moves the atoms mostly along c. Y moves furthest.", "The spectrum has no gap wider than 6 cm⁻¹.", "The remaining notes are on the crystal's structure and ground state.", "The crystal lies 17 meV per atom above another structure of this formula, one built by analogy with a form of Tm₂S₃, in space group Ia-3.", "Another structure of this formula, a measured one (COD 4030479) in space group P2_1/m, lies 7 meV per atom below the crystal.", "At its size, the gap in r²SCAN is typically 20 to 40% too narrow, by our tests, and can be under half the real one."]}, "run_times": {"this_property": ["r²SCAN single point, 83 runs: from 16 s (20 atoms, 128 k-points) to 4.9 min (40 atoms, 64 k-points) on 16 vCPUs (AMD EPYC), summing to 79 min.", "r²SCAN DFPT permittivity and Born charges with their ground state (20 atoms, 72 k-points, further k-points of its own for the field's response): 79 s on 16 vCPUs (AMD EPYC).", "phonopy, phonon spectrum and thermal properties from given force constants (20 atoms): 3 s on 4 vCPUs (AMD EPYC).", "phonopy, phonon density of states from given force constants (20 atoms): 2 s on 4 vCPUs (AMD EPYC).", "phonopy, phonon dispersion from given force constants (20 atoms): 2 s on 4 vCPUs (AMD EPYC).", "Together these used 21 vCPU-hours."]}}